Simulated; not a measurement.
{"formula": "Mg14NiVO16", "space_group": "P4/mmm", "property": "band gap", "method": {"name": "HSE06, without phonons or spin–orbit coupling", "program": "dft", "known_error": "In our tests on 44 magnetic insulators of 3d metals, HSE06 missed the measured gap, mostly an edge of absorption, by 0.7 eV on average, and was usually too wide."}, "notes": ["Excitations within a partly filled d shell can absorb light far below this gap.", "The remaining notes are on the crystal's structure and ground state.", "r²SCAN+U can choose the wrong magnetic order, or give one to a crystal that really has none."], "caution": "The crystal's structure or ground state is in some doubt; see the notes after the results.", "values": {"band_gap_eV": 2.82, "gap_type": null, "least_direct_gap_eV": null, "sizes_of_the_largest_moments_within_atomic_spheres_μB": {"V": 2.19, "Ni": 1.69}}, "structure": {"cell": {"a": 8.422, "c": 4.214}, "sites": [["Mg", "2e", 0, 0.5, 0.5], ["Mg", "4k", 0.2489, 0.2489, 0.5], ["Mg", "4l", 0.2489, 0, 0], ["Mg", "4n", 0.2489, 0.5, 0], ["Ni", "1b", 0, 0, 0.5], ["V", "1d", 0.5, 0.5, 0.5], ["O", "1a", 0, 0, 0], ["O", "1c", 0.5, 0.5, 0], ["O", "2f", 0, 0.5, 0], ["O", "4j", 0.2499, 0.2499, 0], ["O", "4m", 0.2503, 0, 0.5], ["O", "4o", 0.245, 0.5, 0.5]], "relaxed_in": "r²SCAN+U (U = 2.4 eV on Ni and 1 eV on V)", "starting_structure": "a calculated one from the Materials Project"}, "ground_state": {"method": "r²SCAN+U", "program": "dft", "energy_above_hull_meV_per_atom": 32, "band_gap_eV": 1.67, "magnetic_order": "antiferromagnetic"}, "notes_on_the_results": {"notes": ["Whether the gap is direct is left open, since the calculated cell, of 64 atoms, is nearly 32 copies of a smaller one, whose bands it folds together.", "The remaining notes are on the crystal's structure and ground state.", "The lowest calculated mixture of competing phases rests on the fitted energy of Ni, with which that metal's compounds are usually off by 0.1 eV for each of its atoms, and seldom by over 0.3. Alloys and other metal-rich compounds of Ni are left out in r²SCAN+U, and one of them might lower the mixture."]}, "run_times": {"this_property": ["HSE06 single point with band energies (64 atoms, 8 k-points, bands at 3 k-points, spin-polarised): 58 s on 32 vCPUs (AMD EPYC)."]}}